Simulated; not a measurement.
{"formula": "Mg3MnTe4", "space_group": "P-4m2", "property": "band gap", "method": {"name": "HSE06, without phonons or spin–orbit coupling, but for the values that name the coupling", "program": "dft", "known_error": "In our tests on eight chalcogenides of divalent manganese, HSE06 missed the measured gap by 0.3 eV on average, and was about 1 eV too narrow in the one oxide."}, "notes": ["Whether the gap is direct is judged in the zone of the magnetic cell, which is twice as large as the crystal's primitive cell and folds its bands.", "Excitations within a partly filled d shell can absorb light far below this gap.", "That is with the moments along c, and is only an estimate, since a magnet's band edges may be other states in the two methods.", "The remaining notes are on the crystal's structure and ground state.", "r²SCAN+rVV10 can choose the wrong magnetic order, or give one to a crystal that really has none."], "structure": {"cell": {"a": 4.525, "c": 12.804}, "sites": [["Mg", "1a", 0, 0, 0], ["Mg", "2f", 0.5, 0.5, 0.2535], ["Mn", "1d", 0, 0, 0.5], ["Te", "2g", 0, 0.5, 0.1268], ["Te", "2g", 0, 0.5, 0.6194]], "relaxed_in": "r²SCAN+rVV10", "starting_structure": "a calculated one from the Materials Project"}, "values": {"band_gap_eV": 3.34, "gap_type": "direct", "least_direct_gap_eV": 3.34, "band_gap_with_spin_orbit_eV": 3.14}, "ground_state": {"method": "r²SCAN+rVV10", "program": "dft", "energy_above_hull_meV_per_atom": 10, "band_gap_eV": 2.59, "band_gap_with_spin_orbit_eV": 2.38, "magnetic_order": "antiferromagnetic"}, "notes_on_the_results": {"notes": ["The gap with spin–orbit coupling is HSE06's, less the 0.20 eV that the coupling takes from the gap in r²SCAN+rVV10 on this structure."]}, "run_times": {"this_property": ["HSE06 single point with band energies (16 atoms, 25 k-points, bands at 5 k-points, spin-polarised): 2.3 min on 16 vCPUs (AMD EPYC)."]}}